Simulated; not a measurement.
{"formula": "Cr5Se6S2", "space_group": "P-3m1", "property": "magnetocrystalline anisotropy and orbital moments", "method": {"name": "r²SCAN with spin–orbit coupling, in the projected form, by second variation, summed by tetrahedra, without the spins' canting", "program": "dft", "known_error": "On 20 ferromagnetic metals in our tests, given their measured structures and orders, it had the measured easy direction for 16 and the anisotropy constant within a factor of two for 10, but another order can reverse its sign. r²SCAN has no unique form for spins that can tilt. On 60 random magnets with small cells, in the DFT code but with smearing, older PAW data and coarser k-meshes, the spin–orbit part in its multicollinear form, which we trust less, differed from the projected form's by a median of 21%, and had the other sign for 6."}, "notes": ["The anisotropy field is 2K/M, the magnetic hardness is √(K/μ₀M²), and the bound on the energy product is for a coercivity as large as that field.", "The anisotropy is for 0 K, and includes the dipolar energy. We haven't tested the orbital moments against measurements.", "The remaining notes are on the crystal's structure and ground state.", "A non-collinear magnetic order, of which none was calculated, may be lower.", "Without a U, r²SCAN can turn an insulating sulfide or selenide with moments into a metal, as r²SCAN did GaV₄S₈ in our tests, though most such metals had no gap in HSE06 either.", "r²SCAN can give a metal moments that are too large, or that the real one lacks, and can choose the wrong order.", "r²SCAN's large moments on Cr made several metals' volumes over 5% too large in our tests."], "caution": "The crystal's structure or ground state is in some doubt; see the notes after the results.", "structure": {"cell": {"a": 7.212, "c": 5.735}, "sites": [["Cr", "1a", 0, 0, 0], ["Cr", "1b", 0, 0, 0.5], ["Cr", "3e", 0.5, 0, 0], ["Se", "6i", 0.1667, 0.8333, 0.2515], ["S", "2d", "1/3", "2/3", 0.7999]], "relaxed_in": "r²SCAN", "starting_structure": "a calculated one, made by putting other elements into a structure from the Materials Project or the Crystallography Open Database and relaxing it with the learned potential PET-OMat"}, "values": {"anisotropy_constant_MJ_per_m3": 0.84, "anisotropy_energy_meV_per_magnetic_atom": 0.27, "easy_axis": "c", "direction_is_clear_of_the_k_point_error": true, "anisotropy_field_T": 5.7, "magnetic_hardness_parameter": 2.78, "bound_on_the_energy_product_kJ_per_m3": 27, "spin_magnetisation_T": 0.37, "orbital_moments_μB": {"spins along c": {"Cr1": 0.004, "Cr2": -0.004, "Cr3": -0.009, "Se": 0.012, "S": 0.006}, "spins along a": {"Cr1": 0.003, "Cr2": 0.012, "Cr3": -0.013, "Se": 0.008, "S": 0.003}}}, "ground_state": {"method": "r²SCAN", "program": "dft", "energy_above_hull_meV_per_atom": 41, "magnetic_order": "ferrimagnetic"}, "notes_on_the_results": {"notes": ["In the calculated order, spins are opposed in all of the Cr1–Cr2 pairs at 2.87 Å and in none of the Cr1–Cr3 pairs at 3.61 Å. An element's sites are numbered as they come in the structure. The real crystal's pattern can be another.", "Spin–orbit coupling is added to the collinear state by second variation. In r²SCAN the spin moments within atomic spheres are Cr1 2.79, Cr2 −2.68, Cr3 2.73, Se −0.12, S −0.09 μB.", "The easy axis is c. Spins at right angles to it, along a, cost 0.271 meV per magnetic atom more, so K = 0.84 MJ/m³, to within about 0.06 from the k-points and how they are summed.", "In meV per magnetic atom, the energy along a less that along c is made of +0.287 from spin–orbit coupling in second variation with smearing, +0.038 from removing the smearing and −0.054 from the dipolar fields between the atoms (without a sample's shape). Half the change in each element's spin–orbit energy is Cr +0.004, Se +0.225, S +0.014. That splits what two elements cause together equally between them, and would add up to the first part if second order were exact.", "Orbital moments are means over a site's atoms, projected on orthogonalised (Löwdin) atomic orbitals, in second variation, and positive where parallel to the atom's spin.", "The dipolar part is summed over the spin density of the run without spin–orbit coupling. It leaves out each atom's field on itself, taking an atom to be all the points that lie nearest to it.", "In its projected form, r²SCAN sees the spin density only along the direction that is being tested, so a tilt of the spins away from that direction has no exchange field. Symmetry lets the spins cant when they lie along some of these directions. The projected form leaves out the energy of that canting, which can exceed the whole anisotropy, and reverse its sign.", "The finest k-mesh has 4,725 points. The directions' energies are summed on it by tetrahedra, which have no smearing but converge more slowly with the k-mesh. The density, the spin and orbital moments and the elements' shares have a Gaussian smearing of 0.1 eV. The PAW data and the cutoff, of 528 eV, are the defaults of the DFT code.", "The remaining notes are on the crystal's structure and ground state.", "Against the structure on which the magnetic orders were first compared, the lowest one's relaxation strains the crystal by up to 3.7%."]}, "run_times": {"this_property": ["r²SCAN single point (13 atoms, 175 k-points, spin-polarised): 28 s on 4 vCPUs (Intel Xeon).", "NumPy and SciPy, dipolar sum over the spin density: 12 s on 4 vCPUs (Intel Xeon).", "r²SCAN single point with force-theorem magnetic anisotropy, continued from the converged state, 2 runs (13 atoms, 175 k-points, spin-polarised): 4.4 min (1,400-point k-mesh for the non-self-consistent bands) and 8.9 min (4,725-point k-mesh for the non-self-consistent bands) on 4 vCPUs (Intel Xeon).", "Together these used 56 vCPU-minutes."]}}